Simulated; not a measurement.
{"formula": "Zr2PdCu3In2", "space_group": "P-4m2", "property": "plasma frequency and Fermi velocity", "method": {"name": "r²SCAN", "program": "The DFT code and BoltzTraP2 26.3.1", "known_error": "In our tests on 28 metals, its plasma frequencies missed the measured ones by 13% in the median and were mostly too high, most of all in the magnets Fe and FeSn, at 1.7 and 2.6 times the measured."}, "notes": ["BoltzTraP2 interpolated the bands from 144 irreducible k-points. The sums over the Fermi surface are at 300 K, without spin–orbit coupling. The plasma frequency is Drude's, unscreened. All electrons are taken to have one mean free path λ, which isn't calculated. Correlations that make electrons heavier are left out."], "values": {"plasma_frequency_eV": 3.89, "rms_fermi_velocity_1e5_m_per_s": 6.33, "resistivity_times_mean_free_path_1e-16_ohm_m2": 21.2, "lowest_plasma_frequency_eV": 3.84, "highest_plasma_frequency_eV": 3.98, "resistivity_times_mean_free_path_along_best_axis_1e-16_ohm_m2": 21.0, "resistivity_times_mean_free_path_along_worst_axis_1e-16_ohm_m2": 21.5}, "structure": {"cell": {"a": 4.553, "c": 6.444}, "sites": [["Zr", "2g", 0, 0.5, 0.2538], ["Pd", "1a", 0, 0, 0], ["Cu", "1b", 0.5, 0.5, 0], ["Cu", "1c", 0.5, 0.5, 0.5], ["Cu", "1d", 0, 0, 0.5], ["In", "2g", 0, 0.5, 0.7454]], "relaxed_in": "r²SCAN", "starting_structure": "a calculated one from the Open Quantum Materials Database"}, "ground_state": {"method": "r²SCAN", "program": "dft", "energy_above_hull_meV_per_atom": 0, "magnetic_order": "none"}, "notes_on_the_results": {"notes": ["The plasma frequency is 3.84 eV in the ab plane and 3.98 along c, with a root mean square of 3.89. On their own k-mesh, these sums have 0.24 states per eV and atom at the Fermi level.", "The resistivity times λ is 21.0 × 10⁻¹⁶ Ω m² in the ab plane and 21.5 along c, with a harmonic mean of 21.2."]}, "run_times": {"this_property": ["r²SCAN single point with band energies, 2 runs (8 atoms, 360 k-points): 24 s (bands at 60 k-points) and 26 s (bands at 144 k-points) on 4 vCPUs (AMD EPYC).", "r²SCAN single point with band energies (8 atoms, 360 k-points, bands at 320 k-points): 17 s on 16 vCPUs (AMD EPYC).", "BoltzTraP2, band interpolation and Boltzmann transport, 2 runs (8 atoms, 4 bands): 5 s (60 irreducible k-points) and 5 s (144 irreducible k-points) on 4 vCPUs (Intel Xeon).", "Together these used 8.5 vCPU-minutes."]}}